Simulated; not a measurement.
{"formula": "BaLa2PdO5", "space_group": "P4/mbm", "property": "point defect", "of": {"defect": "N on O's site", "site": ["O", "8k", 0.3581, 0.8581, 0.2448]}, "method": {"name": "HSE06 supercell at one k-point, with the atoms held where r²SCAN left them after a search in PBEsol, and corrected for its size", "program": "VASP 6.6.1, with our DFT code for the band gap and the permittivities, and pydefect 0.10.1 for the correction", "known_error": "Only two deep acceptors' levels were checked, which were 0.06 and 0.13 eV deeper than measured."}, "notes": ["Each charge's spin was chosen in PBEsol, at a k-point that splits degenerate levels, so a higher one may be the true one. Only the nearest neighbours are listed, so longer bonds may be left out.", "In such a compound of Pd, HSE06's gap may be too wide as well as too narrow, and the levels' depths err with it.", "The remaining notes are on the crystal's structure and ground state.", "In our tests on compounds of Rh, Ir, Pd, Pt or Au with oxygen or a halogen, the gap in r²SCAN was typically 30 to 50% narrower than HSE06's, which may itself be too wide."], "structure": {"cell": {"a": 6.886, "c": 5.939}, "sites": [["Ba", "2a", 0, 0, 0], ["La", "4h", 0.1747, 0.6747, 0.5], ["Pd", "2d", 0, 0.5, 0], ["O", "2b", 0, 0, 0.5], ["O", "8k", 0.3581, 0.8581, 0.2448]], "relaxed_in": "r²SCAN", "starting_structure": "a calculated one from the Open Quantum Materials Database"}, "values": {"host_band_gap_eV": 4.27, "stable_charges": [1, 0, -1], "transition_levels": [{"charges": "+1/0", "above_valence_band_eV": 1.08, "below_conduction_band_eV": 3.19}, {"charges": "0/-1", "above_valence_band_eV": 1.68, "below_conduction_band_eV": 2.6}]}, "ground_state": {"method": "r²SCAN", "program": "our DFT code", "energy_above_hull_meV_per_atom": 0, "magnetic_order": "none"}, "notes_on_the_results": {"notes": ["Charges from +1 to −1 were calculated, in a supercell of 72 atoms whose images lie 11.4 Å apart. There, at one mean-value k-point, away from Γ, VASP relaxed eight defect structures with PBEsol, and then, with r²SCAN, the best at each charge that the defect held. A relaxation stops, often at its first step in the second functional, once it is predicted to gain under 4 meV more in the first or 8 meV in the second, and that gain is counted. One that runs out of steps may have up to 50 meV left. The size correction (after Kumagai and Oba) uses a static permittivity of 26 to 31 by axis. Of two sites it is on the one that is lowest at a charge of −1, by 0.98 eV in PBEsol. Its other charges were started only there, and on another site its levels may differ.", "VASP then ran HSE06 on four of the defect's structures and on the perfect cell, with the atoms held. Those are the states that were stable in r²SCAN or might become so, and the hybrid hasn't tested any other charge. The valence-band top is the perfect cell's highest level, moved by r²SCAN's step from its k-point to the true top, and the gap of 4.3 eV is HSE06's by our DFT code.", "As the Fermi level rises through the gap, the defect's charge goes from +1 to 0, then −1. (+1/0) lies 1.08 eV above the valence-band top and 3.19 eV below the conduction-band bottom. (0/−1) lies 1.68 eV above the valence-band top and 2.60 eV below the conduction-band bottom.", "Counting from the valence-band top, the study from r²SCAN's energies, in the same gap, has (+1/0) at 1.31 eV; (0/−1) at 1.84 eV.", "At a charge of −1, it has 1 Pd at 1.98 Å and 3 La at 2.28 to 2.66 Å, where O had 1 Pd at 2.01 Å and 3 La at 2.34 to 2.67 Å. At a charge of 0, with one unpaired electron and 62% of the atoms' spin on one N, it has 1 Pd at 1.92 Å and 3 La at 2.42 to 2.74 Å, where O had 1 Pd at 2.01 Å and 3 La at 2.34 to 2.67 Å. At a charge of +1, with two unpaired electrons and 85% of the atoms' spin on one N and one Pd, it has 1 Pd at 1.83 Å and 3 La at 2.57 to 2.84 Å, where O had 1 Pd at 2.01 Å and 3 La at 2.34 to 2.67 Å."]}, "run_times": {"this_property": ["Our DFT code, r²SCAN single point (18 atoms, 36 k-points): 6 s on 4 vCPUs (AMD EPYC).", "Our DFT code, HSE06 single point with band energies (18 atoms, 36 k-points, bands at 4 k-points): 97 s on 16 vCPUs (AMD EPYC).", "Our DFT code, r²SCAN single point with band energies (18 atoms, 5×5×5 k-mesh, bands at 4 k-points): 9 s on 4 vCPUs (AMD EPYC).", "Our DFT code, r²SCAN DFPT Γ-point phonons, permittivity and Born charges with their ground state (18 atoms, 48 k-points, further k-points of its own for the field's response): 34 s on 16 vCPUs (AMD EPYC).", "pydefect, finite-size charge corrections, 15 runs: 2 to 3 s each on 4 vCPUs, summing to 36 s.", "Its runs, timed or not, include those on the perfect crystal, and the semilocal search for the defect's structures."]}}